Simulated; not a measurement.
{"formula": "LaNiAl2", "space_group": "Cmcm", "property": "orbital make-up of the electronic states", "method": {"name": "r²SCAN, with Löwdin's projections of the states", "program": "our DFT code", "known_error": "In our tests on 61 crystals, our DFT code and VASP agreed within 0.05 eV on a centre and 1 point on a share nine times in ten, but another choice of orbitals often changes a share by 10 to 60% of itself, and typically moves a centre by 0.1 eV, or by 0.3 for an early metal's d and 0.7 for a metal's p."}, "notes": ["Our DFT code projects the states on free atoms' orbitals, made orthogonal by Löwdin's method, and our own script averages over energy, so counts and shares are approximate.", "A shell's centre is the mean energy of the middle 80% of its filled states, over all its element's atoms, and its marks are the means around their 10% and 90% points. Its count includes its share of the bonds, so a formally empty shell has one too.", "Energies are from the Fermi level, and states are counted down to −12 eV, or −17 for La 5d and Al 3p. A shell may have gaps between its marks, so its centre is a mean and needn't be a level. Weight in a distant band can pull a mark far out, and the centre too.", "Densities of states are of both spins, and are converged to about 5%, except beside narrow peaks and in dips. Those at the Fermi level are averaged over about 0.1 eV, so beside a steep edge they take in its tail.", "The rest of the states lies in shells that aren't named, such as most elements' outer s, or in no orbital, as between the atoms. Most metals' empty p shells aren't projected on, so their neighbours' counts and shares take in part of that weight.", "The d shell of La is wide enough to take in part of the neighbours' states, so its weight in the filled states and at the Fermi level can be too high.", "The f shell of La is empty in the free atom, so its count is mixed in from other states, and its weight in the filled states and at the Fermi level depends much on the projection."], "structure": {"cell": {"a": 4.084, "b": 11.23, "c": 6.923}, "sites": [["La", "4c", 0, 0.0504, 0.25], ["Ni", "4c", 0, 0.7814, 0.25], ["Al", "8f", 0, 0.3233, 0.0587]], "relaxed_in": "r²SCAN", "starting_structure": "a calculated one from the Alexandria database"}, "values": {"filled_shells": {"La 5d": {"electrons_per_atom": 2.3, "centre_eV": -1.93, "lower_mark_eV": -5.5, "upper_mark_eV": -0.2}, "La 4f": {"electrons_per_atom": 0.2, "centre_eV": -1.43, "lower_mark_eV": -3.8, "upper_mark_eV": -0.2}, "Ni 3d": {"electrons_per_atom": 8.9, "centre_eV": -2.08, "lower_mark_eV": -3.1, "upper_mark_eV": -1.1}, "Al 3p": {"electrons_per_atom": 2.2, "centre_eV": -2.68, "lower_mark_eV": -6.4, "upper_mark_eV": -0.4}}, "states_at_the_fermi_level_per_eV_per_atom": 0.51, "mean_states_per_eV_per_atom_in_ranges_from_the_fermi_level": {"−1.5 to 0 eV": 0.77, "−0.3 to 0 eV": 0.66, "0 to 0.3 eV": 0.41, "0 to 1.5 eV": 0.51}, "shares_at_the_fermi_level_percent": {"La 5d": 39, "Al 3p": 33, "Ni 3d": 15, "La 4f": 3, "the rest": 10}, "states_at_the_fermi_level_per_eV_per_atom_of_its_element": {"La 5d": 0.79, "La 4f": 0.067, "Ni 3d": 0.3, "Al 3p": 0.34}}, "ground_state": {"method": "r²SCAN", "program": "our DFT code", "energy_above_hull_meV_per_atom": 0, "magnetic_order": "none"}, "notes_on_the_results": {"notes": ["Within 1.5 eV of the Fermi level the density of states, per eV and atom and averaged over about 0.1 eV, is highest (1.17) at −1.40 eV. Within 1.5 eV of the Fermi level it is lowest (0.33) at +0.65 eV."]}, "run_times": {"this_property": ["Our DFT code, r²SCAN single point with density of states (8 atoms, 405 k-points, 2,890-point k-mesh for the density of states): 25 s on 16 vCPUs (AMD EPYC)."]}}